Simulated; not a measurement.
{"formula": "LiAlSi", "space_group": "F-43m", "property": "phonon spectrum", "method": {"name": "harmonic phonons by finite displacements in r²SCAN", "program": "The DFT code for the forces and phonopy 4.13 for the interpolation, with our own scripts for the force constants and sums", "known_error": "In our tests of r²SCAN on insulators without moments, the highest optical frequency at Γ, without any longitudinal shift, was typically 1.3% from the measured one (91 crystals) and the entropy at 298 K 1.2% (62), with nine in ten within about 6 and 4%, but one soft polar mode was 30% too low."}, "notes": ["The force constants are from frozen waves at 11 distinct wavevectors, on a superlattice that is at least 20 Å across.", "The LO–TO splitting is from Born charges and ε∞ found by perturbation theory with r²SCAN.", "The optical frequencies at Γ are without the shift of the longitudinal modes.", "The sums over the modes are given whether or not the crystal survives to each temperature, and leave out anharmonicity and thermal expansion.", "An instability between the calculated wavevectors could be missed, as could a weak one to a uniform strain.", "The Debye temperature is that of a Debye spectrum with the same mean frequency, and can lie far from the usual one, which rests on the sound waves.", "The dispersion's lines are in the reciprocal axes of the conventional cell, and run from Γ up to the wave that doubles the primitive cell. A point with * is interpolated, which is least sure for the lowest branches, and can make a real mode imaginary. At ζ = 0 the longitudinal modes have their shift for that direction."], "caution": "The crystal's structure or ground state is in some doubt; see the notes after the results.", "values": {"has_imaginary_modes": false, "highest_frequency_cm-1": 428, "optical_frequencies_at_gamma_cm-1": [355, 355, 355, 376, 376, 376], "highest_longitudinal_frequency_at_gamma_cm-1": 420, "frequencies_at_zone_boundary_cm-1": {"L": [128, 128, 275, 316, 316, 322, 388, 388, 415], "X": [183, 183, 257, 257, 266, 326, 404, 404, 426]}, "dispersion_cm-1": {"(ζ, 0, 0)": {"ζ = 0": [0, 0, 0, 355, 355, 355, 376, 376, 420], "ζ = 1/4*": [74, 74, 117, 334, 334, 343, 388, 388, 420], "ζ = 1/2": [129, 129, 214, 304, 304, 323, 393, 393, 426], "ζ = 3/4*": [166, 166, 265, 273, 273, 314, 401, 401, 422], "ζ = 1": [183, 183, 257, 257, 266, 326, 404, 404, 426]}, "(ζ, ζ, 0)": {"ζ = 0": [0, 0, 0, 355, 355, 355, 376, 376, 420], "ζ = 1/4": [96, 107, 155, 327, 331, 335, 380, 384, 427], "ζ = 1/2": [156, 179, 242, 291, 295, 318, 385, 390, 416], "ζ = 3/4": [179, 220, 244, 264, 266, 338, 385, 400, 411], "ζ = 1": [183, 183, 257, 257, 266, 326, 404, 404, 426]}, "(ζ, ζ, ζ)": {"ζ = 0": [0, 0, 0, 355, 355, 355, 376, 376, 420], "ζ = 1/8*": [62, 62, 104, 343, 344, 344, 381, 381, 422], "ζ = 1/4*": [104, 104, 199, 317, 328, 328, 385, 385, 425], "ζ = 3/8*": [123, 123, 264, 306, 319, 319, 387, 387, 421], "ζ = 1/2": [128, 128, 275, 316, 316, 322, 388, 388, 415]}}, "density_of_states": {"bin_width_cm-1": 25, "percent_of_modes": [0, 0, 0, 1, 2, 5, 6, 7, 3, 4, 11, 8, 11, 7, 0, 20, 12, 1]}, "mean_frequency_cm-1": 296, "mean_frequency_by_element_cm-1": {"Li": 339, "Al": 263, "Si": 286}, "debye_temperature_of_the_mean_frequency_K": 568, "widest_gap_cm-1": 21, "branch_groups": [{"branches": 6, "range_cm-1": [0, 355], "kinetic_energy_percent": {"Al": 42, "Si": 33, "Li": 25}}, {"branches": 3, "range_cm-1": [376, 428], "kinetic_energy_percent": {"Li": 50, "Si": 34, "Al": 16}}], "zero_point_energy_meV_per_atom": 55.0, "vibrational_free_energy_meV_per_atom": {"50 K": 55, "100 K": 54, "200 K": 46, "298 K": 30, "600 K": -59, "1000 K": -235}, "vibrational_entropy_J_per_K_mol_atoms": {"50 K": 0.5, "100 K": 3.4, "200 K": 12.1, "298 K": 19.8, "600 K": 35.6, "1000 K": 48.0}, "isochoric_heat_capacity_J_per_K_mol_atoms": {"50 K": 1.6, "100 K": 7.7, "200 K": 17.2, "298 K": 20.9, "600 K": 23.8, "1000 K": 24.5}, "isochoric_specific_heat_at_298_K_J_per_g_K": 1.01, "mean_on_site_force_constant_N_per_m": {"Li": 49, "Al": 122, "Si": 152}, "rms_displacement_along_one_axis_at_298_K_Å": {"Li": 0.117, "Al": 0.082, "Si": 0.078}, "rms_displacement_along_one_axis_at_0_K_Å": {"Li": 0.088, "Al": 0.052, "Si": 0.05}}, "structure": {"cell": {"a": 5.918}, "sites": [["Li", "4a", 0, 0, 0], ["Al", "4b", 0.5, 0.5, 0.5], ["Si", "4c", 0.25, 0.25, 0.25]], "relaxed_in": "r²SCAN", "starting_structure": "a measured one from the Crystallography Open Database"}, "ground_state": {"method": "r²SCAN", "program": "dft", "energy_above_hull_meV_per_atom": 0, "magnetic_order": "none"}, "notes_on_the_results": {"notes": ["The zone's boundary is listed only where a wave doubles the cell. The softest mode there has 49% of its kinetic energy on Si, 41% on Al and 10% on Li, and moves the atoms mostly across the wavevector.", "The remaining notes are on the crystal's structure and ground state.", "In r²SCAN, a gap as narrow as this crystal's is often half the real one, or less."]}, "run_times": {"this_property": ["r²SCAN single point, 8 runs: from 6 s (3 atoms, 1,024 k-points) to 32 s (6 atoms, 512 k-points) on 4 vCPUs (AMD EPYC), summing to 2.9 min.", "r²SCAN single point, 29 runs: from 8 s (12 atoms, 256 k-points) to 23 s (24 atoms, 128 k-points) on 16 vCPUs (AMD EPYC), summing to 7.7 min.", "r²SCAN DFPT permittivity and Born charges with their ground state (3 atoms, 7×7×7 k-mesh, 9×9×9 k-mesh for the density and further k-points of its own for the field's response): 7 s on 4 vCPUs (AMD EPYC 9R45).", "phonopy, phonon spectrum and thermal properties from given force constants (3 atoms): 3 s on 4 vCPUs (AMD EPYC).", "phonopy, phonon density of states from given force constants (3 atoms): 4 s on 4 vCPUs (AMD EPYC).", "phonopy, phonon dispersion from given force constants (3 atoms): 3 s on 4 vCPUs (AMD EPYC).", "Together these used 2.3 vCPU-hours."]}}